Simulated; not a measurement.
{"formula": "Tl3La2NdSe6", "space_group": "C2/m", "property": "effective masses", "method": {"name": "r²SCAN+rVV10 without spin–orbit coupling or phonons, as the bare bands' conductivity masses, averaged over each edge's carriers at 300 K", "program": "Our DFT code and BoltzTraP2 26.3.1", "known_error": "We have no test with 4f electrons in the core, and in our tests against HSE06 with spin–orbit coupling, r²SCAN's mean masses were 8% off for the electrons of 12 semiconductors and 13% off for the holes of nine, which were mostly too light."}, "notes": ["A carrier's mass is the harmonic mean over directions.", "The distance to the next band is the least at one k-point, among the states within 0.1 eV of the edge.", "Spin–orbit coupling on its heavy atoms can change the masses markedly.", "Real 4f levels, which are left out, can lie within the gap, and then take the place of a band edge.", "Coordinates of k are in the reciprocal axes of the conventional cell.", "The remaining notes are on the crystal's structure and ground state.", "Nd is calculated as trivalent, with its 4f electrons held in the core, so their moment and levels are left out. Its PAW file is pslibrary's, regenerated with an added f projector that was set by agreement with VASP.", "The gap in r²SCAN+rVV10 is typically 20 to 30% too narrow, by our tests.", "The ground state's values with spin–orbit coupling are our DFT code's without it, plus the changes that VASP finds in r²SCAN, since our DFT code can't add it with our PAW files that hold 4f electrons in the core."], "structure": {"cell": {"a": 7.535, "b": 13.05, "c": 8.028, "beta": 108.22}, "sites": [["Tl", "2a", 0, 0, 0], ["Tl", "4g", 0, 0.333, 0], ["La", "4h", 0, 0.1666, 0.5], ["Nd", "2d", 0, 0.5, 0.5], ["Se", "4i", 0.2427, 0, 0.7153], ["Se", "8j", 0.2359, 0.3355, 0.7141]], "relaxed_in": "r²SCAN+rVV10", "starting_structure": "a calculated one from the Alexandria database"}, "values": {"electron_mass_mₑ": 1.0, "electron_masses_by_direction_mₑ": {"along a": 0.74, "along b": 0.82, "normal to the ab plane": 2.6}, "electron_density_of_states_mass_mₑ": 2.6, "effective_density_of_conduction_states_at_300_K_per_cm3": 1.1e+20, "conduction_bottom_at": "zone-boundary point k = (0.5, 0.5, −0.5)", "distance_to_the_next_conduction_band_eV": 0.07, "hole_mass_mₑ": 0.34, "hole_masses_by_direction_mₑ": {"normal to the ab plane": 0.23, "along a": 0.45, "along b": 0.45}, "hole_density_of_states_mass_mₑ": 0.35, "effective_density_of_valence_states_at_300_K_per_cm3": 5.1e+18, "valence_top_at": "zone-boundary point k = (0, 0, 0.5)", "distance_to_the_next_valence_band_eV": 0.99}, "ground_state": {"method": "r²SCAN+rVV10", "program": "our DFT code", "energy_above_hull_meV_per_atom": 0, "magnetic_order_without_4f_moments": "none"}, "run_times": {"this_property": ["Our DFT code, r²SCAN+rVV10 single point with band energies, 6 runs (12 atoms, 3×3×3 k-mesh): from 14 s (bands at 55 k-points) to 69 s (bands at 320 k-points) on 16 vCPUs (Intel Xeon), summing to 3.6 min.", "BoltzTraP2, band interpolation and Boltzmann transport (12 atoms, 5 bands, 668 irreducible k-points): 26 s on 4 vCPUs (Intel Xeon).", "Together these used 60 vCPU-minutes."]}}